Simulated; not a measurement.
{"formula": "HoCuIn", "space_group": "P-62m", "property": "surface energy and work function", "of": {"face": "(1 0 -1 0)", "termination": "half a plane of HoCuIn, with In at 1.65 Å beneath it as cut"}, "method": {"name": "r²SCAN on a slab", "program": "our DFT code", "known_error": "In our r²SCAN tests, work functions were 0.2 eV too low on average and up to 0.7 (37 faces of 16 crystals), and five elements' mean surface energies within 21% of measurement; compounds' are untested."}, "notes": ["The surface stress is rough: in our test on one face of a metal, it went from 0.8 to 1.9 N/m with the mesh and the thickness.", "The cut leaves half of one plane on each side, and a face that ends in a whole plane can have very different values.", "The cut breaks 14.0 Ho–Cu (2.96 to 3.05 Å), 14.0 Ho–In (3.29 Å), 10.5 Cu–In (2.71 to 2.81 Å) and 7.0 In–In (3.30 Å) bonds per nm², for the two new faces together.", "The slab is bare and stoichiometric. A learned potential (PET-OMat) chose its cut and starting positions, from which r²SCAN relaxed it. A reconstruction may have been missed, and no other thickness was tried.", "The remaining notes are on the crystal's structure and ground state.", "Ho is calculated as trivalent, with its 4f electrons held in the core, so their moment and levels are left out. Its PAW file is pslibrary's, regenerated with an added f projector that was set by agreement with VASP."], "structure": {"cell": {"a": 7.445, "c": 3.84}, "sites": [["Ho", "3f", 0.4097, 0, 0], ["Cu", "1a", 0, 0, 0], ["Cu", "2d", "1/3", "2/3", 0.5], ["In", "3g", 0.7439, 0, 0.5]], "relaxed_in": "r²SCAN", "starting_structure": "a calculated one from the Materials Project", "slab": {"atoms": 36, "thickness_A": 12.9, "surface_cell": {"a": 3.84, "b": 14.89, "gamma": 90.0}}}, "values": {"surface_energy_J_per_m2": 1.44, "work_function_eV": 3.97, "tensile_surface_stress_averaged_over_directions_N_per_m": 0.8, "outer_atoms_move_out_from_slab_middle_A": {"Cu": -0.23, "Ho": -0.27, "In": 0.12}}, "ground_state": {"method": "r²SCAN", "program": "our DFT code", "energy_above_hull_meV_per_atom": 0, "magnetic_order_without_4f_moments": "none"}, "notes_on_the_results": {"notes": ["Another cut of this face gives 1.43 J/m², as the mean of its two sides."]}, "run_times": {"this_property": ["The learned potential PET-OMat, first guess at the structure, which DFT may not use (9 atoms): 9 s on 4 vCPUs (AMD EPYC).", "The learned potential PET-OMat, screening and relaxations of candidate slabs, 3 runs (at most 112 atoms): from 28 s (1 face) to 3.9 min (10 faces) on 16 vCPUs (AMD EPYC), summing to 5.1 min.", "Our DFT code, r²SCAN relaxation in a fixed cell, 4 runs (cell with vacuum): from 28 s (27 atoms, 25 k-points, 4 steps) to 2.4 min (36 atoms, 25 k-points, 5 steps) on 16 vCPUs (AMD EPYC), summing to 4.8 min.", "Our DFT code, r²SCAN single point, 5 runs: from 41 s (27 atoms, 64 k-points, cell with vacuum) to 88 s (36 atoms, 49 k-points, cell with vacuum) on 16 vCPUs (AMD EPYC), summing to 5.4 min.", "Our DFT code, r²SCAN single point, 3 runs (9 atoms): from 37 s (1,088 k-points) to 2.7 min (1,320 k-points) on 4 vCPUs (AMD EPYC), summing to 6.0 min.", "Together these used 4.5 vCPU-hours.", "These runs were for 4 cuts of its faces together."]}}